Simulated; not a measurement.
{"formula": "Na8GeAs4", "space_group": "Fd-3m", "property": "point defect", "of": {"defect": "interstitial H"}, "method": {"name": "DD-RSH-CAM supercell at one k-point, with the atoms held where r²SCAN left them after a search in PBEsol, and corrected for its size", "program": "VASP 6.6.1, with our DFT code for the band gap and the permittivities, our DFT code for the step to the valence-band top, and pydefect 0.10.1 for the correction", "known_error": "Hydrogen's levels were 0.13 eV from measured ones on average in eight semiconductors. Any check of this hybrid's levels against measurement, here or in the notes, used r²SCAN's step from the supercell's highest filled level to the valence-band top. None was repeated with the hybrid's own step, which is used here. That step is calculated in our DFT code, and is taken to be the same in VASP."}, "notes": ["Only its likeliest places were calculated, so a lower one may have been missed. Only the nearest neighbours are listed, so longer bonds may be left out."], "caution": "Some of these results are doubtful; see the notes after them.", "structure": {"origin_choice": 2, "cell": {"a": 13.732}, "sites": [["Na", "16c", 0, 0, 0], ["Na", "48f", 0.3986, 0.125, 0.125], ["Ge", "8a", 0.125, 0.125, 0.125], ["As", "32e", 0.2304, 0.2304, 0.2304]], "relaxed_in": "r²SCAN", "starting_structure": "a guess, made by putting other elements into another crystal's structure, and relaxing or resizing it with learned potentials"}, "values": {"host_band_gap_eV": 1.04, "stable_charges": [1, -1], "further_charges_may_be_stable": true, "transition_levels": [{"charges": "+1/-1", "above_valence_band_eV": 0.97, "below_conduction_band_eV": 0.07}]}, "ground_state": {"method": "r²SCAN", "program": "our DFT code", "energy_above_hull_meV_per_atom": 0, "magnetic_order": "none"}, "notes_on_the_results": {"notes": ["Those differ slightly, which adds to the error of any difference between the runs, and can by itself fail a check.", "Charges from +1 to −1 were calculated, in a supercell of 52 atoms whose images lie 9.7 Å apart. There, at one mean-value k-point, away from Γ, VASP relaxed ten defect structures with PBEsol, and then, with r²SCAN, the best at each charge that the defect held. A relaxation stops, often at its first step in the second functional, once it is predicted to gain under 4 meV more in the first or 8 meV in the second, and that gain is counted. One that runs out of steps may have up to 50 meV left. The size correction (after Kumagai and Oba) uses a static permittivity of 10.3, from our DFT code's perturbation theory with r²SCAN. That functional gives this crystal a direct gap of only 0.44 eV, so the permittivity is a rough one, from a coarse k-mesh that avoids the points of high symmetry.", "VASP then ran DD-RSH-CAM on three of the defect's structures and on the perfect cell, with the atoms held. Those are the states that were stable in r²SCAN or might become so, and the hybrid hasn't tested any other charge. The valence-band top is the perfect cell's highest level, moved by DD-RSH-CAM's own step from its k-point to the true top, and the gap of 1.0 eV is DD-RSH-CAM's by our DFT code. The step from the perfect cell's highest filled level to the valence-band top is 0.09 eV, by two DD-RSH-CAM runs in our DFT code on r²SCAN's structures: the perfect supercell at its one k-point, and the crystal's own cell on a k-mesh. Having only one k-point shifts that level, usually downwards through the exact exchange, and counting the step from it cancels that error. DD-RSH-CAM's share of exact exchange falls from 100% at short range to 14% at long range, which is the inverse of the crystal's electronic permittivity, and is half way between at 0.5 Å.", "As the Fermi level rises through the gap, the defect's charge goes from +1 to −1. (+1/−1) lies 0.97 eV above the valence-band top and 0.07 eV below the conduction-band bottom. It takes more than one electron at once, but there the charge 0 lies 0.05 eV higher by a hydrogen-like estimate, so near that a negative U isn't shown.", "Counting from the valence-band top, the study from r²SCAN's energies, in HSE06's gap of 0.7 eV, has (+1/−1) at 0.68 eV. That puts (+1/−1) 0.02 eV below HSE06's conduction-band bottom.", "At a charge of +1, it has 1 As at 1.56 Å. At a charge of −1, it has 6 Na at 2.51 Å.", "The level (+1/−1) lies so near the conduction-band bottom that the charge −1 may not be stable.", "The remaining notes are on the crystal's structure and ground state.", "In r²SCAN, a gap as narrow as this crystal's is often half the real one, or less."]}, "run_times": {"this_property": ["Our DFT code, r²SCAN DFPT permittivity and Born charges with their ground state (26 atoms, 4×4×4 k-mesh, 5×5×5 k-mesh for the density and further k-points of its own for the field's response): 2.0 min on 16 vCPUs (Intel Xeon).", "Our DFT code, RPA@r²SCAN dielectric matrix at one q-point with its ground state (26 atoms, 1 k-point, 2,701 empty bands, 100 eV screening cutoff): 2.5 min on 16 vCPUs (Intel Xeon).", "Our DFT code, DD-RSH-CAM single point (26 atoms, 3×3×3 k-mesh): 3.0 min on 16 vCPUs (Intel Xeon).", "Our DFT code, DD-RSH-CAM's screened stand-in single point with band energies (26 atoms, 3×3×3 k-mesh, bands at 1 k-point): 1.7 min on 32 vCPUs (Intel Xeon).", "Our DFT code, r²SCAN single point (26 atoms, 16 k-points): 12 s on 4 vCPUs (Intel Xeon).", "Our DFT code, HSE06 single point with band energies (26 atoms, 3×3×3 k-mesh, bands at 1 k-point): 44 s on 32 vCPUs (AMD EPYC).", "Our DFT code, r²SCAN single point with band energies (26 atoms, 3×3×3 k-mesh, bands at 4 k-points): 25 s on 4 vCPUs (Intel Xeon).", "Our DFT code, r²SCAN DFPT permittivity and Born charges with their ground state (26 atoms, 16 k-points): 5.1 min on 16 vCPUs (AMD EPYC).", "Our DFT code, r²SCAN DFPT Γ-point phonons with their ground state (26 atoms, 16 k-points): 27 min on 16 vCPUs (Intel Xeon).", "pydefect, finite-size charge corrections, 18 runs: 2 to 3 s each on 4 vCPUs (AMD EPYC), summing to 40 s.", "Our DFT code, DD-RSH-CAM single point of the perfect supercell for the step to the valence-band top (52 atoms, 1 k-point): 11 s on 16 vCPUs (Intel Xeon).", "Our DFT code, DD-RSH-CAM single point with band edges for the step to the valence-band top (26 atoms, 64 k-points): 51 s on 16 vCPUs (Intel Xeon).", "Its runs, timed or not, include those on the perfect crystal, and the semilocal search for the defect's structures."]}}